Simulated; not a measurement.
{"title": "The residual resistivity of TaN (WC type) with Si on sites of Ta, 5.9 for each 100 of all its sites, which is 12% of its Ta sites", "composition, at.%": {"Ta": 44.1, "N": 50.0, "Si": 5.9}, "the perfect crystal": "TaN (WC type), P-6m2 (187)", "series": ["The residual resistivity of TaN (WC type) with Si on sites of Ta", "The residual resistivity of TaN (WC type) with defects, about 6 for each 100 of all the crystal's sites", "The residual resistivity of nitrides with Si on sites of the other element, about 6 for each 100 of all the crystal's sites"], "method": "The Kubo–Greenwood formula, summed by our own script on the levels and velocities of plane-wave PAW DFT in VASP 6.6.1, in r²SCAN, PBEsol and LDA, all on structures that PBEsol relaxed at 520 eV on 2×2×2 k-points. Each method has one self-consistent run on each cell, on 8 other inequivalent k-points, at 400 eV, with a Gaussian smearing of 0.1 eV and the PBE PAW datasets N, Si and Ta. The runs have no spin, and no moments were tried. A periodic cell conducts perfectly by itself, so each one's conductivity, as a mean over directions, was summed with an added scattering rate η of 0.1 to 0.5 eV (a Lorentzian's half width), and fitted to 1/(ρ + aη) + cη. The result is the cells' mean ρ, and the extrapolation is our own. The atoms are at rest, so it leaves out phonons, as well as grain boundaries, surfaces, spin–orbit coupling and localisation beyond the cell.", "structures found by": "Three supercells of different shapes each had 102 Ta and 102 N sites. In each, 12 random Ta atoms were replaced by Si. Each cell was shaken and relaxed on the learned potential PET-MAD, and PBEsol then relaxed its atoms and its cell. The disorder is frozen in, and wasn't annealed. We didn't calculate whether the crystal would hold so much, or would hold it in this form, so a real film may instead have other defects, clusters or a second phase.", "our tests": "We compared about 680 of our results with about 3 defects for each 100 sites, in PBEsol, with the dilute limit by another method and program, which they needn't match exactly. In hosts with ample carriers, about 530 defects with no spin gave a median of 0.99 times that limit, with four fifths between 0.78 and 1.22 times, and all between 0.3 and 2.5. Another 70 weak scatterers, whose limit is under 5 µΩ·cm, gave 0.8 to 2.3 times, and 34 that were run with spin 0.2 to 1.9. In semimetals and other hosts with few carriers, 46 gave 0.1 to 3.3 times. That leaves out the cases that we call unresolved and ten whose guests lay in another place, and no larger amount was compared. The functionals share these errors, so their spread is no bound on them.", "lab check": "This method narrowly passed its lab check on crystals. r²SCAN (or PBEsol, for three with moments) was off by a factor of 1.32 on average, where our limit for passing is 1.35, against the measured residual resistivities of 21 crystals with 2 to 26% of vacancies or solutes. It gave 0.6 to 1.3 times the measured value, but 3.5 times for one nitride whose perfect crystal is unstable. It put in the right order all ten pairs that differ only in amount, and whose measured values differ by over 20%. None had interstitials or exchanged atoms, and none was of NiAl, TiN, Ru, Mo, Rh or Ir.", "doubts": ["Some of these results are doubtful; see the notes after them."], "results": {"r²SCAN": {"the residual resistivity, in µΩ·cm": 675, "the same from each cell alone, µΩ·cm": [872, 615, 537], "the same from η of 0.2 to 0.6 eV, µΩ·cm": 674, "the same for the perfect crystal, which should give zero, µΩ·cm": 268.8, "states at the Fermi level, per eV and atom": 0.13}, "PBEsol": {"the residual resistivity, in µΩ·cm": 620, "the same from each cell alone, µΩ·cm": [770, 560, 529], "the same from η of 0.2 to 0.6 eV, µΩ·cm": 619, "the same for the perfect crystal, which should give zero, µΩ·cm": 179.2, "states at the Fermi level, per eV and atom": 0.14, "the perfect crystal's states there": 0.033}, "LDA": {"the residual resistivity, in µΩ·cm": 623, "the same from each cell alone, µΩ·cm": [778, 562, 531], "the same from η of 0.2 to 0.6 eV, µΩ·cm": 622, "the same for the perfect crystal, which should give zero, µΩ·cm": 178.3, "states at the Fermi level, per eV and atom": 0.14, "the perfect crystal's states there": 0.033}}, "the methods' range, as % of their mean": 9, "the resistivity over the number of defects for each 100 of all the sites, µΩ·cm": {"r²SCAN": 110, "PBEsol": 110, "LDA": 110}, "each element's rough share of the states at the Fermi level within the atoms' spheres, in r²SCAN, %": {"Ta": 84, "N": 13, "Si": 3}, "the relaxed cells, in PBEsol": {"density, g/cm³": 13.9, "the perfect crystal's density, g/cm³": 15.2, "swelling over the perfect crystal with as many sites, % by volume (unsure by 0.5 points or more)": -0.3, "the largest principal strain of any cell against the perfect crystal, at equal volumes, % (unsure by up to 2 points)": 0.9, "rms move of the atoms from their sites, Å": 0.2, "shortest and typical distance from an atom of the first element to the nearest of the second, Å": {"Si–Si": [2.15, 3.07], "Si–Ta": [2.4, 2.62], "Si–N": [1.75, 1.89], "Ta–Ta": [2.78, 2.86], "Ta–N": [2.04, 2.16], "N–N": [2.44, 2.81]}}, "the first cell": {"vectors, Å": [[8.709, 0.022, -8.649], [5.829, 10.035, 5.763], [7.302, -7.574, 8.713]], "atoms, Å": [["N", 1.44, 0.8, 1.43], ["N", 7.31, -4.22, 7.27], ["N", 5.87, -1.67, 4.49], ["N", 4.37, 0.81, -1.49], ["N", 4.4, 0.86, 1.41], ["N", 4.31, 0.62, 4.46], ["N", 10.19, -4.2, 4.37], ["N", 10.21, -4.23, 7.24], ["N", 2.98, 3.28, 1.39], ["N", 8.7, -1.65, 1.5], ["N", 8.72, -1.67, 4.38], ["N", 8.76, -1.72, 7.28], ["N", 7.28, 0.83, -4.34], ["N", 7.32, 0.74, -1.58], ["N", 7.26, 0.85, 1.55], ["N", 7.28, 0.84, 4.41], ["N", 7.32, 0.81, 7.29], ["N", 5.87, 3.3, 1.42], ["N", 5.98, 3.53, 4.54], ["N", 4.42, 5.84, 4.27], ["N", 13.11, -4.21, 1.52], ["N", 13.12, -4.22, 4.37], ["N", 5.78, 3.37, -1.58], ["N", 11.66, -1.79, -1.17], ["N", 11.64, -1.66, 1.54], ["N", 11.65, -1.67, 4.38], ["N", 11.68, -1.72, 7.25], ["N", 11.7, -1.75, 10.13], ["N", 10.1, 0.87, -4.46], ["N", 10.22, 0.77, -1.48], ["N", 10.17, 0.87, 1.41], ["N", 10.18, 0.77, 4.48], ["N", 10.2, 0.73, 7.32], ["N", 10.23, 0.8, 10.13], ["N", 8.8, 3.36, -1.61], ["N", 8.74, 3.31, 1.45], ["N", 8.67, 3.42, 4.46], ["N", 8.72, 3.4, 7.26], ["N", 7.29, 5.77, 1.33], ["N", 7.29, 5.9, 4.31], ["N", 7.03, 5.57, 6.8], ["N", 16.05, -4.23, 1.51], ["N", 8.75, 3.34, -4.37], ["N", 14.56, -1.68, -1.35], ["N", 14.58, -1.68, 1.52], ["N", 14.58, -1.69, 4.37], ["N", 14.58, -1.72, 7.24], ["N", 13.07, 0.81, -1.4], ["N", 13.08, 0.84, 1.49], ["N", 13.09, 0.84, 4.39], ["N", 13.11, 0.82, 7.26], ["N", 13.08, 0.82, 10.05], ["N", 5.85, 8.35, 4.35], ["N", 11.63, 3.36, -4.29], ["N", 11.68, 3.35, -1.48], ["N", 11.61, 3.33, 1.39], ["N", 11.67, 3.49, 4.53], ["N", 11.71, 3.43, 7.32], ["N", 11.65, 3.33, 10.12], ["N", 10.19, 5.85, -1.47], ["N", 10.17, 5.84, 1.42], ["N", 10.08, 5.89, 4.21], ["N", 9.81, 5.95, 7.57], ["N", 4.4, -4.1, 4.51], ["N", 8.73, 8.36, 4.38], ["N", 2.92, -1.61, 1.24], ["N", 17.51, -1.72, 1.51], ["N", 17.51, -1.71, 4.36], ["N", 16.01, 0.83, 1.51], ["N", 16.02, 0.82, 4.37], ["N", 16.02, 0.8, 7.25], ["N", 8.77, 8.39, 1.33], ["N", 14.56, 3.27, -1.31], ["N", 14.54, 3.37, 1.48], ["N", 14.55, 3.35, 4.38], ["N", 14.58, 3.33, 7.26], ["N", 14.57, 3.31, 10.14], ["N", 8.76, -6.74, 7.24], ["N", 13.08, 5.88, -1.37], ["N", 13.09, 5.86, 1.44], ["N", 13.11, 5.86, 4.3], ["N", 13.09, 5.85, 7.32], ["N", 7.28, -4.19, 4.39], ["N", 11.62, 8.35, 1.42], ["N", 5.81, -1.7, -1.43], ["N", 5.85, -1.65, 1.38], ["N", 18.95, 0.81, 4.35], ["N", 11.61, 8.38, -1.47], ["N", 17.48, 3.33, 1.54], ["N", 17.47, 3.34, 4.36], ["N", 17.47, 3.32, 7.25], ["N", 11.66, -6.73, 4.36], ["N", 15.95, 6.16, 1.77], ["N", 16.02, 5.87, 4.42], ["N", 10.18, -4.19, 1.52], ["N", 14.45, 8.42, -1.53], ["N", 8.57, -1.63, -4.36], ["N", 8.78, -1.71, -1.44], ["N", 20.38, 3.32, 4.36], ["N", 14.55, -6.72, 1.49], ["N", 13.12, -4.19, -1.37], ["N", 11.2, -1.22, -3.49], ["Si", 4.42, -2.75, 3.07], ["Si", 4.53, 2.53, 2.5], ["Si", 10.52, -2.62, -2.48], ["Si", 7.27, 2.45, 0.29], ["Si", 5.75, 5.13, 5.56], ["Si", 11.83, 0.32, -2.84], ["Si", 10.2, 2.52, 2.24], ["Si", 10.2, 2.52, 4.4], ["Si", 8.77, 4.74, 8.53], ["Si", 7.28, 7.51, 3.21], ["Si", 11.94, 4.83, 5.98], ["Si", 15.74, 7.49, 0.56], ["Ta", 13.12, 2.46, 14.45], ["Ta", 5.84, -5.04, 5.83], ["Ta", 8.71, 9.99, 2.86], ["Ta", 2.93, 0.0, -0.01], ["Ta", 2.85, -0.58, 3.04], ["Ta", 8.73, -5.02, 2.95], ["Ta", 8.75, -5.06, 5.82], ["Ta", 8.78, -5.08, 8.7], ["Ta", 7.27, -2.52, 0.01], ["Ta", 7.2, -2.49, 2.94], ["Ta", 7.3, -2.52, 5.84], ["Ta", 18.93, 2.47, 8.69], ["Ta", 5.83, -0.02, -2.91], ["Ta", 5.85, 0.01, -0.01], ["Ta", 5.74, 0.0, 2.95], ["Ta", 5.87, -0.02, 5.85], ["Ta", 4.44, 2.49, -0.09], ["Ta", 2.98, 4.95, 2.87], ["Ta", 11.64, -5.04, 0.06], ["Ta", 11.65, -5.04, 2.94], ["Ta", 11.66, -5.07, 5.79], ["Ta", 10.16, -2.51, 0.12], ["Ta", 10.17, -2.5, 2.96], ["Ta", 10.2, -2.53, 5.82], ["Ta", 10.24, -2.58, 8.7], ["Ta", 8.7, -0.01, -5.82], ["Ta", 8.77, -0.06, -2.93], ["Ta", 8.7, 0.02, -0.01], ["Ta", 8.7, 0.02, 2.95], ["Ta", 8.76, -0.01, 5.87], ["Ta", 8.77, -0.04, 8.72], ["Ta", 7.29, 2.49, -2.89], ["Ta", 7.26, 2.51, 2.99], ["Ta", 7.33, 2.52, 5.88], ["Ta", 5.87, 4.96, -0.05], ["Ta", 5.85, 5.01, 2.85], ["Ta", 14.57, -5.04, 0.06], ["Ta", 14.58, -5.05, 2.94], ["Ta", 13.09, -2.45, -2.75], ["Ta", 13.11, -2.54, 0.11], ["Ta", 13.11, -2.52, 2.95], ["Ta", 13.12, -2.54, 5.8], ["Ta", 11.63, -0.03, 0.02], ["Ta", 11.63, 0.02, 2.94], ["Ta", 11.64, -0.01, 5.85], ["Ta", 11.67, -0.05, 8.7], ["Ta", 11.74, -0.06, 11.56], ["Ta", 10.22, 2.47, -5.8], ["Ta", 10.22, 2.49, -2.96], ["Ta", 10.13, 2.48, -0.18], ["Ta", 10.22, 2.49, 8.61], ["Ta", 8.75, 5.02, -2.93], ["Ta", 8.71, 4.96, -0.06], ["Ta", 8.7, 5.05, 2.85], ["Ta", 8.77, 5.07, 5.81], ["Ta", 7.24, 7.51, 5.83], ["Ta", 16.03, -2.53, 0.07], ["Ta", 16.05, -2.54, 2.93], ["Ta", 14.56, 0.0, 0.07], ["Ta", 14.56, 0.0, 2.94], ["Ta", 14.56, -0.02, 5.82], ["Ta", 14.57, -0.05, 8.73], ["Ta", 13.15, 2.59, -2.9], ["Ta", 13.11, 2.51, 0.02], ["Ta", 13.07, 2.53, 2.94], ["Ta", 13.11, 2.52, 5.85], ["Ta", 13.1, 2.5, 8.7], ["Ta", 13.15, 2.43, 11.56], ["Ta", 11.67, 5.02, -2.89], ["Ta", 11.65, 5.02, -0.01], ["Ta", 11.6, 5.04, 2.92], ["Ta", 11.59, 5.03, 8.74], ["Ta", 10.17, 7.53, -0.03], ["Ta", 10.12, 7.51, 2.86], ["Ta", 10.18, 7.47, 5.81], ["Ta", 17.5, -0.03, 2.93], ["Ta", 17.48, -0.03, 5.8], ["Ta", 16.01, 2.52, 0.08], ["Ta", 16.01, 2.51, 2.93], ["Ta", 16.01, 2.5, 5.81], ["Ta", 16.03, 2.48, 8.69], ["Ta", 14.64, 5.07, -0.03], ["Ta", 14.55, 5.05, 2.92], ["Ta", 14.55, 5.01, 5.82], ["Ta", 13.08, 7.55, -2.9], ["Ta", 13.08, 7.53, -0.03], ["Ta", 13.08, 7.52, 2.88], ["Ta", 18.93, 2.49, 2.91], ["Ta", 18.93, 2.48, 5.8], ["Ta", 17.48, 5.06, 2.92]]}, "notes_on_the_results": {"doubts": ["In r²SCAN the cells differ so much that the value is over 15% unsure.", "In r²SCAN, PBEsol and LDA the cells have so few levels near the Fermi level that the extrapolation is doubtful.", "The perfect crystal should give zero, but gives 270 µΩ·cm in r²SCAN, 180 µΩ·cm in PBEsol and 180 µΩ·cm in LDA, as the fit can take low transitions between a crystal's own bands for scattering. So the method may not resolve this value, which could be much too high.", "The perfect crystal has few or slow carriers, which so few k-points sample poorly, so with few or weak defects the value may be off severalfold."]}, "run_times": ["relaxations with the learned potential PET-MAD, and not DFT, 4 runs (204 atoms): 33 to 864 s each on 4 vCPUs (AMD EPYC, Intel Xeon).", "PBEsol relaxation, in VASP, 7 runs (204 atoms): 914 to 4,428 s each on 32 vCPUs (AMD EPYC).", "r²SCAN single point with optical matrix elements, in VASP, 6 runs (204 atoms): 1,203 to 1,932 s each on 32 vCPUs (AMD EPYC, Intel Xeon).", "PBEsol single point with optical matrix elements, in VASP, 6 runs (204 atoms): 638 to 1,542 s each on 32 vCPUs (AMD EPYC, Intel Xeon).", "LDA single point with optical matrix elements, in VASP, 6 runs (204 atoms): 591 to 1,148 s each on 32 vCPUs (AMD EPYC, Intel Xeon)."]}